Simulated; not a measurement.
{"formula": "TbAgSe2", "space_group": "I4_1md", "property": "elastic stiffness", "method": {"name": "r²SCAN, from the stresses under small strains with the atoms relaxed, at 0 K", "program": "our DFT code", "known_error": "In our tests of r²SCAN on semiconductors and insulators without moments, the bulk modulus was typically 6% from the measured one (167 crystals), and the shear modulus 4%, mostly too high (57)."}, "notes": ["The remaining notes are on the crystal's structure and ground state.", "Tb is calculated as trivalent, with its 4f electrons held in the core, so their moment and levels are left out. Its PAW file is pslibrary's, regenerated with an added f projector that was set by agreement with VASP.", "r²SCAN puts Cu's and Ag's filled d levels too high, so such a compound's gap is typically 0.6 to 1.1 eV too narrow, and can close."], "caution": "Some of these results are doubtful; see the notes after them.", "structure": {"cell": {"a": 5.677, "c": 12.34}, "sites": [["Ag", "4a", 0, 0, 0], ["Tb", "4a", 0, 0, 0.4642], ["Se", "4a", 0, 0, 0.2293], ["Se", "4a", 0, 0, 0.6956]], "relaxed_in": "r²SCAN", "starting_structure": "a calculated one from the Materials Project"}, "values": {"bulk_modulus_GPa": null, "shear_modulus_GPa": null, "young_modulus_GPa": null, "poisson_ratio": null, "elastically_stable": null, "elastic_constants_GPa": null, "density_g_per_cm3": 7.09}, "measured": ["Measured on AgTbSe2 (tetragonal, AgYbS2 type, I41md): density 7.17 g/cm³ (X-ray)."], "ground_state": {"method": "r²SCAN", "program": "our DFT code", "energy_above_hull_meV_per_atom": 39, "magnetic_order_without_4f_moments": "none"}, "notes_on_the_results": {"notes": ["A strain of about 1% moves atoms by up to 0.59 Å, and that cell ends about 2 meV per atom below the relaxed crystal. So the crystal is unstable, or only a small barrier keeps it from a lower structure, and there are no reliable elastic constants. Atoms of the site Ag move furthest, one of them roughly along a, under the strain ε₂ = −1%, ε₅ = +1.5% (x along a and y in the plane of a and b).", "A linear fit to the stresses all the same gives, in GPa, C₁₁ = 101, C₁₂ = 55.0, C₁₃ = 30.3, C₃₃ = 58.9, C₄₄ = 4.0, C₆₆ = 20.0 (atoms relaxed under strains of about 1%, x along a and y in the plane of a and b). Hill's mean of those gives a bulk modulus of 51.4 GPa and a shear modulus of 11.5 GPa. These numbers may be far off, and don't count as results.", "That fit includes the lower structure's stress, so its numbers aren't this crystal's.", "The remaining notes are on the crystal's structure and ground state.", "The crystal's relaxation moved far from the starting structure.", "The crystal lies 39 meV per atom above another structure of this formula, one built by analogy with a form of TbAgTe₂, in space group P-42_1m."]}, "run_times": {"this_property": ["Our DFT code, r²SCAN relaxation in a fixed cell for the elastic constants, 2 runs (8 atoms, 5×5×5 k-mesh, 9 steps): 41 s each on 16 vCPUs (AMD EPYC).", "Our DFT code, r²SCAN relaxation in a fixed cell for the elastic constants, 2 runs (8 atoms, 5×5×5 k-mesh, 4 steps): 55 to 62 s each on 4 vCPUs (AMD EPYC).", "Together these used 30 vCPU-minutes."]}}